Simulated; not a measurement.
{"formula": "GeSb2Te4", "space_group": "R3m", "property": "point defect", "of": {"defect": "Ge on Sb's site", "site": ["Sb", "3a", 0, 0, 0.2422]}, "method": {"name": "HSE06 supercell at one k-point, with the atoms held where r²SCAN+rVV10 left them after a search in PBEsol, and corrected for its size", "program": "VASP 6.6.1, with our DFT code for the band gap and the permittivities, and pydefect 0.10.1 for the correction", "known_error": "This sort of defect wasn't checked systematically, but donors' levels deeper than 0.1 eV were 0.3 eV from measured ones on average, and anion vacancies' 0.5 eV."}, "notes": ["Only the nearest neighbours are listed, so longer bonds may be left out.", "A shallow level's depth isn't the hybrid's own, since the model takes its mass and permittivity from the study in r²SCAN.", "The remaining notes are on the crystal's structure and ground state.", "Without spin–orbit coupling, a narrow gap in r²SCAN+rVV10 of a compound of Sb, Te, Hg or Tl can be too wide as well as too narrow.", "With spin–orbit coupling a gap in r²SCAN+rVV10 is usually too narrow, so it needn't be nearer the real one than the gap without."], "caution": "Some of these results are doubtful; see the notes after them.", "structure": {"cell": {"a": 4.223, "c": 42.779}, "sites": [["Ge", "3a", 0, 0, 0], ["Sb", "3a", 0, 0, 0.2422], ["Sb", "3a", 0, 0, 0.4816], ["Te", "3a", 0, 0, 0.1081], ["Te", "3a", 0, 0, 0.3663], ["Te", "3a", 0, 0, 0.6164], ["Te", "3a", 0, 0, 0.8624]], "relaxed_in": "r²SCAN+rVV10", "starting_structure": "a calculated one from the Materials Project"}, "values": {"host_band_gap_eV": 0.4, "stable_charges": [0, -1], "transition_levels": [{"charges": "0/-1", "above_valence_band_eV": 0.0, "below_conduction_band_eV": 0.4, "kind": "shallow acceptor"}]}, "ground_state": {"method": "r²SCAN+rVV10", "program": "our DFT code", "energy_above_hull_meV_per_atom": 17, "magnetic_order": "none"}, "notes_on_the_results": {"notes": ["Charges from +1 to −1 were calculated, in a supercell of 49 atoms whose images lie 11.2 Å apart. There, at one mean-value k-point, away from Γ, VASP relaxed nine defect structures with PBEsol, and then, with r²SCAN+rVV10, the best at each charge that the defect held. A relaxation stops, often at its first step in the second functional, once it is predicted to gain under 4 meV more in the first or 8 meV in the second, and that gain is counted. One that runs out of steps may have up to 50 meV left. The size correction (after Kumagai and Oba) uses a static permittivity of 23 to 141 by axis, from our DFT code's perturbation theory with r²SCAN. That functional gives this crystal a direct gap of only 0.33 eV, so the permittivity is a rough one, from a coarse k-mesh that avoids the points of high symmetry. Of two sites it is on the one that is lowest at a charge of −1, by 0.04 eV in PBEsol. Its other charges were started only there, and on another site its levels may differ.", "VASP then ran HSE06 on two of the defect's structures and on the perfect cell, with the atoms held. Those are the states that were stable in r²SCAN or might become so, and the hybrid hasn't tested any other charge. The valence-band top is the perfect cell's highest level, moved by r²SCAN's step from its k-point to the true top, and the gap of 0.4 eV is HSE06's by our DFT code. Spin–orbit coupling is left out, and may narrow that gap by up to a few tenths of an eV.", "As the Fermi level rises through the gap, the defect's charge goes from 0 to −1. (0/−1) is shallow: no deeper state of its hole was found, and a hydrogen-like model with a calculated band mass of 0.25 free-electron masses binds it by under 0.01 eV. No positive state was found to be stable in the gap.", "Counting from the valence-band top, the study from r²SCAN+rVV10's energies, in the same gap, has (0/−1) shallow, under 0.01 eV from the valence-band top by a hydrogen-like model.", "At a charge of −1, it has 6 Te at 2.87 to 3.09 Å, where Sb had 6 Te at 3.00 to 3.15 Å.", "In HSE06 some of the charge is in a band at a charge of 0, so that state is left out.", "These further numbers aren't settled. A state at a charge of 0 isn't counted, since some of the charge is in a band. If it is counted, then by HSE06's own states, at 0 and −1, (0/−1) lies 0.28 eV inside the valence band. The energy of so spread a hole depends on the cell. At its one k-point, the perfect crystal's highest filled level lies 0.34 eV below the valence-band top, and the hole gains up to 0.08 eV by exchange with itself.", "The remaining notes are on the crystal's structure and ground state.", "The crystal's relaxation moved far from the starting structure.", "Another structure of this formula, one from Alexandria in space group R-3m, lies 9 meV per atom below the crystal."]}, "run_times": {"this_property": ["Our DFT code, r²SCAN single point, 2 runs (7 atoms): 5 s (49 k-points) and 11 s (196 k-points) on 4 vCPUs (AMD EPYC).", "Our DFT code, r²SCAN single point with band energies, 7 runs (7 atoms): from 9 s (100 k-points, bands at 4 k-points) to 18 s (121 k-points, bands at 88 k-points) on 4 vCPUs (AMD EPYC), summing to 84 s.", "Our DFT code, HSE06 single point with band energies, 2 runs (7 atoms, 100 k-points): 30 min (bands at 3 k-points) and 34 min (bands at 5 k-points) on 16 vCPUs (AMD EPYC).", "Our DFT code, r²SCAN DFPT permittivity and Born charges with their ground state (7 atoms, 49 k-points): 7.0 min on 4 vCPUs (AMD EPYC).", "Our DFT code, r²SCAN DFPT Γ-point phonons with their ground state (7 atoms, 49 k-points): 7.3 min on 16 vCPUs (AMD EPYC).", "pydefect, finite-size charge corrections, 9 runs: 2 to 3 s each on 4 vCPUs (AMD EPYC), summing to 25 s.", "Its runs, timed or not, include those on the perfect crystal, and the semilocal search for the defect's structures."]}}